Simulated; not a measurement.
{"material": "amorphous Nb₆₁Si₂₆Zr₁₃ oxide", "nominal_atomic_percent": {"Nb": 18.46, "O": 69.74, "Si": 7.87, "Zr": 3.93}, "how_its_cells_were_made": "The learned potential PET-MAD-S 1.6 cooled 6 melts of about 99 atoms (starting temperature 3500 to 4400 K) at 77 to 97 K/ps, with its pressure corrected to DFT's, to 45% of their starting temperature, and then to 300 K in a few ps. VASP, in r²SCAN+rVV10 without spin, then relaxed each glass's atoms and volume at 0 K. Springs kept the hot anions from pairing. So fast a quench leaves more disorder than a real glass has, and the composition may really crystallise or unmix.", "cell": "Number 6 of 6. One cell's values scatter about the glass's.", "atoms_in_the_cell": {"Nb": 20, "O": 72, "Si": 8, "Zr": 3}, "structure": {"method": "A learned potential's quench, last relaxed in r²SCAN+rVV10 by our DFT code.", "cubic_cell_side_angstrom": 11.647, "positions_angstrom": {"Nb": [[0.01, 2.59, 9.44], [7.91, 11.52, 5.32], [4.78, 5.37, 5.97], [0.15, 0.63, 0.84], [2.99, 7.66, 5.01], [9.43, 7.74, 4.24], [6.82, 2.63, 3.87], [5.36, 7.48, 8.28], [0.8, 0.98, 4.27], [8.42, 6.07, 6.68], [8.23, 3.46, 8.52], [7.67, 3.36, 0.46], [5.12, 4.69, 9.88], [9.04, 7.59, 9.15], [4.88, 10.75, 3.93], [11.38, 9.99, 5.88], [1.68, 4.6, 7.03], [5.06, 1.23, 10.74], [3.12, 9.54, 9.55], [9.65, 9.59, 1.33]], "O": [[2.3, 10.01, 1.97], [10.76, 10.78, 11.61], [3.38, 3.89, 6.32], [8.23, 3.73, 4.1], [9.0, 8.35, 0.33], [0.19, 4.26, 6.1], [11.05, 8.34, 5.09], [4.52, 10.82, 2.13], [1.11, 11.53, 6.16], [8.53, 3.51, 10.41], [11.4, 9.72, 7.64], [3.13, 7.6, 9.34], [10.28, 6.68, 10.25], [8.68, 4.68, 1.32], [4.2, 9.08, 4.31], [6.61, 5.62, 6.15], [6.4, 3.95, 8.65], [1.11, 1.24, 2.45], [4.91, 9.2, 8.73], [6.67, 10.42, 4.33], [1.3, 9.44, 9.91], [3.65, 11.39, 5.53], [4.57, 7.47, 6.48], [9.06, 9.25, 3.22], [11.47, 9.0, 1.96], [3.27, 5.15, 10.28], [5.27, 1.13, 4.15], [7.99, 0.88, 3.37], [5.63, 0.11, 9.29], [2.14, 9.19, 6.12], [7.25, 7.64, 8.08], [5.43, 3.58, 4.95], [8.5, 5.53, 8.57], [10.95, 1.89, 4.77], [9.47, 9.36, 9.44], [7.0, 11.15, 6.97], [9.78, 7.42, 7.52], [7.69, 1.62, 5.63], [9.74, 10.91, 5.61], [10.39, 0.23, 2.28], [4.19, 6.22, 4.38], [3.92, 0.78, 0.5], [11.1, 5.6, 0.91], [5.65, 6.55, 9.94], [11.53, 2.08, 11.45], [7.59, 1.65, 8.36], [2.86, 10.83, 8.1], [1.72, 11.56, 0.22], [6.49, 3.02, 2.14], [2.2, 1.96, 4.86], [1.16, 6.61, 10.9], [1.75, 8.07, 3.62], [4.5, 5.56, 7.92], [11.64, 0.64, 9.26], [9.75, 5.88, 5.3], [8.06, 7.71, 5.44], [3.72, 10.05, 11.25], [6.11, 4.38, 11.43], [2.19, 6.25, 5.99], [1.42, 5.81, 8.45], [10.17, 2.79, 8.43], [10.68, 4.29, 3.15], [9.51, 6.62, 2.74], [0.68, 10.52, 3.97], [4.39, 2.75, 10.01], [11.57, 4.35, 10.25], [1.43, 3.07, 8.28], [8.26, 10.96, 1.21], [8.84, 1.97, 1.12], [5.18, 1.48, 7.15], [8.74, 4.05, 6.66], [6.62, 1.72, 11.44]], "Si": [[3.21, 10.96, 0.93], [6.35, 0.68, 7.94], [2.52, 10.72, 6.51], [1.12, 9.36, 2.83], [2.26, 6.28, 9.77], [11.41, 5.78, 10.99], [8.81, 0.62, 1.99], [10.02, 5.25, 2.04]], "Zr": [[4.15, 2.02, 5.6], [10.11, 3.81, 4.98], [11.23, 10.41, 9.62]]}}, "density": {"method": "The volume that VASP's r²SCAN+rVV10 gave after the learned potential's quench.", "known_error": "It was 4% from the measured density (root mean square) in 45 oxide glasses and dense films.", "g_per_cm3": 3.69}, "thermal_conductivity": {"method": "Calculated by the harmonic theory of Allen and Feldman, in r²SCAN+rVV10 without spin, by our plane-wave PAW DFT code. That relaxed the cell's atoms again at its volume, to 0.003 eV/Å, and found its force constants by perturbation theory, at 500 eV and Γ. They were interpolated to 4×4×4 wavevectors, with the long-ranged forces of the Born charges. A mode's diffusivity sums its couplings to the others by the heat flux, and we gave that sum's delta function a Gaussian's standard deviation of 1.2 meV, which is four spacings of the lower half of the modes. The modes have Bose–Einstein statistics, and the structure is frozen at every temperature. Anharmonicity, the long free paths of sound waves, any electrons' heat and a film's interfaces are left out.", "known_error": "It usually reads low, and it failed its check on films. For about 55 bulk oxide glasses at room temperature, it gave a median 0.8 of the measured value, and 0.65 to 1.1 for eight in ten. About a quarter of those were measured as diffusivities, which we multiplied by our own heat capacities. For 19 oxide and nitride films the median was 0.8 too, but that range was 0.5 to 1.6, and it predicted the changes between one laboratory's films no better than assuming none. In–Zn and In–Ga–Zn oxides read 0.45 to 0.75, and no oxide of Hf or Zr could be checked. Other temperatures are nearly unchecked, and the cold values can be much lower still, as Si₃N₄'s was at 100 K.", "at_300_k_w_per_m_k": 0.704, "along_x_y_and_z_at_300_k_w_per_m_k": [0.706, 0.658, 0.749], "by_temperature_w_per_m_k": {"100 K": 0.366, "150 K": 0.493, "200 K": 0.584, "250 K": 0.652, "300 K": 0.704, "400 K": 0.775, "500 K": 0.818, "600 K": 0.846}}, "dielectric_response": {"method": "Perturbation theory in r²SCAN+rVV10 by our DFT code, on a shifted 2×2×2 mesh, with the ions' part from the harmonic modes at Γ. One soft mode can dominate that part in a cell.", "known_error": "These weren't themselves checked against measurements. In 356 oxide cells both constants were a median 2% above those of a method in VASP, whose static constant erred by about 25% against measured oxides. That one was 1.6 to 1.8 times too high for five of nine films with much La or Zr, and only 0.4 to 0.6 of the four highest measured constants, those of Nb₂O₅, SrTa₂O₆, LaLuO₃ and a bismuth borate.", "electronic_dielectric_constant": 3.67, "static_dielectric_constant": 16.4, "mean_born_charges_e": {"Nb": 5.71, "O": -2.27, "Si": 4.03, "Zr": 5.62}}, "run_times": ["r²SCAN+rVV10 relaxation, perturbation theory with a field and Allen–Feldman sums in our DFT code (103 atoms): 715 s on 16 vCPUs (AMD EPYC)."]}